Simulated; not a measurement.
{"series": "Wet etching by HCl, with 3 further water molecules: Ge–OGeH₃, with OH or Cl on the centre", "what_changes": "the number of Cl groups on the centre", "about": "These values are gathered from the members' own records, and the series may have further members that aren't given here. A pair of members is compared in the methods that have both. The methods disagree on it if two put it in opposite orders, each by more than any stated margin, and it's otherwise too close to tell if one is within that margin. Signs are counted likewise. A percentage is null where the mean size is within the margin. Agreement between methods doesn't show that they're right.", "quantities": [{"quantity": "the free-energy barrier at 25 °C, in kJ/mol, as the largest rise from the separate reactants, their complex or an intermediate", "methods_and_checks": ["Each cluster is a free molecule, whose name gives the bond that breaks after a dash, or as atoms 1 and 2 of its SMILES, and one step's rate isn't a film's etch rate. The functionals' values are def2-TZVPD single points by PySCF 2.15.1, in SMD water unless another continuum is named, on B3LYP-D4's structures, which a learned potential proposed, and with B3LYP-D4's vibrations. Any CCSD(T) is Psi4 1.11's DLPNO, with MP2's correction to the basis limit and ωB97M-V's solvation. The separate reactants are the cluster alone, and the etchant with its waters, each at 1 mol/L but for water, which is pure. Every method's barrier is along the path whose top is the lowest found by ωB97M-V, though it may start from a minimum beside that path, and every method's highest free energy is on that same path, which needn't be the lowest by the other methods. These calculations missed their check against measurements. ωB97M-V's barriers are 13 kJ/mol (17%) off on average for molecules in water, and order 49 of 53 clearly different pairs rightly, but its differences are about as far off as the measured ones are large. Against films' etch rates it's 27 kJ/mol (30%) off for Si, Ge and their compounds, and 44 (54%) too low for metals' oxides. It orders only 24 of 35 clear pairs of films rightly, and wrongly makes nitride faster than silica in dilute HF, and Ge slower than Si in H₂O₂.", "The etchant's parts start together, and the cost of bringing them together from a dilute bath is left out."], "members": [{"member": "Ge(OH)₃–OGeH₃", "note": "Associative. Its zero leaves out the coming together of Cl⁻ and H₃O⁺ from a dilute bath, whose free energy is +22 kJ/mol by ωB97M-V at 1 mol/L, from three waters round each.", "ωB97M-V": 25.6, "PBE0-D3(BJ)": 31.2, "r²SCAN-D4": 31.5, "LC-ωPBE-D3(BJ)": 32.4}, {"member": "GeCl(OH)₂–OGeH₃", "note": "Associative. Its zero leaves out the coming together of Cl⁻ and H₃O⁺ from a dilute bath, whose free energy is +22 kJ/mol by ωB97M-V at 1 mol/L, from three waters round each.", "ωB97M-V": 32.4, "PBE0-D3(BJ)": 35.8, "r²SCAN-D4": 35.6, "LC-ωPBE-D3(BJ)": 37.9, "ωB97M-V in C-PCM": 29.1}, {"member": "GeCl₂(OH)–OGeH₃", "note": "Associative. Its zero leaves out the coming together of Cl⁻ and H₃O⁺ from a dilute bath, whose free energy is +22 kJ/mol by ωB97M-V at 1 mol/L, from three waters round each.", "ωB97M-V": 38.2, "PBE0-D3(BJ)": 44.6, "r²SCAN-D4": 46.7, "LC-ωPBE-D3(BJ)": 44.1, "ωB97M-V in C-PCM": 34.0}, {"member": "GeCl₃–OGeH₃", "note": "Associative. Its zero leaves out the coming together of Cl⁻ and H₃O⁺ from a dilute bath, whose free energy is +22 kJ/mol by ωB97M-V at 1 mol/L, from three waters round each.", "ωB97M-V": 52.2, "PBE0-D3(BJ)": 59.1, "LC-ωPBE-D3(BJ)": 55.8, "ωB97M-V in C-PCM": 47.0}]}, {"quantity": "the path's highest free energy above the separate reactants at 25 °C, in kJ/mol", "methods_and_checks": ["Each cluster is a free molecule, whose name gives the bond that breaks after a dash, or as atoms 1 and 2 of its SMILES, and one step's rate isn't a film's etch rate. The functionals' values are def2-TZVPD single points by PySCF 2.15.1, in SMD water unless another continuum is named, on B3LYP-D4's structures, which a learned potential proposed, and with B3LYP-D4's vibrations. Any CCSD(T) is Psi4 1.11's DLPNO, with MP2's correction to the basis limit and ωB97M-V's solvation. The separate reactants are the cluster alone, and the etchant with its waters, each at 1 mol/L but for water, which is pure. Every method's barrier is along the path whose top is the lowest found by ωB97M-V, though it may start from a minimum beside that path, and every method's highest free energy is on that same path, which needn't be the lowest by the other methods. These calculations missed their check against measurements. ωB97M-V's barriers are 13 kJ/mol (17%) off on average for molecules in water, and order 49 of 53 clearly different pairs rightly, but its differences are about as far off as the measured ones are large. Against films' etch rates it's 27 kJ/mol (30%) off for Si, Ge and their compounds, and 44 (54%) too low for metals' oxides. It orders only 24 of 35 clear pairs of films rightly, and wrongly makes nitride faster than silica in dilute HF, and Ge slower than Si in H₂O₂.", "The etchant's parts start together, and the cost of bringing them together from a dilute bath is left out."], "members": [{"member": "Ge(OH)₃–OGeH₃", "ωB97M-V": 25.6, "PBE0-D3(BJ)": 31.2, "r²SCAN-D4": 31.5, "LC-ωPBE-D3(BJ)": 32.4}, {"member": "GeCl(OH)₂–OGeH₃", "ωB97M-V": 32.4, "PBE0-D3(BJ)": 35.8, "r²SCAN-D4": 35.6, "LC-ωPBE-D3(BJ)": 37.9, "ωB97M-V in C-PCM": 29.1}, {"member": "GeCl₂(OH)–OGeH₃", "ωB97M-V": 38.2, "PBE0-D3(BJ)": 44.6, "r²SCAN-D4": 46.7, "LC-ωPBE-D3(BJ)": 44.1, "ωB97M-V in C-PCM": 34.0}, {"member": "GeCl₃–OGeH₃", "ωB97M-V": 52.2, "PBE0-D3(BJ)": 59.1, "LC-ωPBE-D3(BJ)": 55.8, "ωB97M-V in C-PCM": 47.0}]}, {"quantity": "the free energy of the whole reaction with the neutral reagent, between separate molecules with no explicit water at 25 °C, in kJ/mol", "methods_and_checks": ["Each cluster is a free molecule, whose name gives the bond that breaks after a dash, or as atoms 1 and 2 of its SMILES, and one step's rate isn't a film's etch rate. The functionals' values are def2-TZVPD single points by PySCF 2.15.1, in SMD water unless another continuum is named, on B3LYP-D4's structures, which a learned potential proposed, and with B3LYP-D4's vibrations. Any CCSD(T) is Psi4 1.11's DLPNO, with MP2's correction to the basis limit and ωB97M-V's solvation. The separate reactants are the cluster alone, and the etchant with its waters, each at 1 mol/L but for water, which is pure.", "Against eight measured equilibria, ωB97M-V's net reactions are 28 kJ/mol (109%) too favourable for the four in which HF replaces a borate's OH, and 6 (47%) off on average for the rest."], "members": [{"member": "Ge(OH)₃–OGeH₃", "ωB97M-V": -27.7, "PBE0-D3(BJ)": -33.3, "r²SCAN-D4": -29.8, "LC-ωPBE-D3(BJ)": -25.3, "CCSD(T)": -24.7, "ωB97M-V in C-PCM": -21.4}, {"member": "GeCl(OH)₂–OGeH₃", "ωB97M-V": -25.4, "PBE0-D3(BJ)": -30.9, "r²SCAN-D4": -27.3, "LC-ωPBE-D3(BJ)": -22.9, "CCSD(T)": -22.5, "ωB97M-V in C-PCM": -19.0}, {"member": "GeCl₂(OH)–OGeH₃", "ωB97M-V": -19.1, "PBE0-D3(BJ)": -23.9, "r²SCAN-D4": -19.7, "LC-ωPBE-D3(BJ)": -16.8, "CCSD(T)": -17.0, "ωB97M-V in C-PCM": -14.3}, {"member": "GeCl₃–OGeH₃", "ωB97M-V": -12.1, "PBE0-D3(BJ)": -17.4, "r²SCAN-D4": -12.8, "LC-ωPBE-D3(BJ)": -9.8, "CCSD(T)": -9.9, "ωB97M-V in C-PCM": -9.8}], "agreement": {"margin": 4.0, "all methods": {"on_each_member's_sign": {"agree": 4, "disagree": 0}, "on_each_pair's_order": {"agree": 5, "disagree": 0, "too_close_to_tell": 1}}, "PBE0-D3(BJ) against ωB97M-V": {"on_each_member's_sign": {"agree": 4, "disagree": 0}, "on_each_pair's_order": {"agree": 5, "disagree": 0, "too_close_to_tell": 1}, "mean_difference": -5.3, "mean_absolute_difference_as_percent_of_the_mean_size": 25.1, "mean_absolute_difference_in_changes_between_members_as_percent_of_their_mean_size": 4.9}, "r²SCAN-D4 against ωB97M-V": {"on_each_member's_sign": {"agree": 4, "disagree": 0}, "on_each_pair's_order": {"agree": 5, "disagree": 0, "too_close_to_tell": 1}, "mean_difference": -1.33, "mean_absolute_difference_as_percent_of_the_mean_size": 6.3, "mean_absolute_difference_in_changes_between_members_as_percent_of_their_mean_size": 10.7}, "LC-ωPBE-D3(BJ) against ωB97M-V": {"on_each_member's_sign": {"agree": 4, "disagree": 0}, "on_each_pair's_order": {"agree": 5, "disagree": 0, "too_close_to_tell": 1}, "mean_difference": 2.37, "mean_absolute_difference_as_percent_of_the_mean_size": 11.3, "mean_absolute_difference_in_changes_between_members_as_percent_of_their_mean_size": 1.3}, "CCSD(T) against ωB97M-V": {"on_each_member's_sign": {"agree": 4, "disagree": 0}, "on_each_pair's_order": {"agree": 5, "disagree": 0, "too_close_to_tell": 1}, "mean_difference": 2.55, "mean_absolute_difference_as_percent_of_the_mean_size": 12.1, "mean_absolute_difference_in_changes_between_members_as_percent_of_their_mean_size": 6.4}, "ωB97M-V in C-PCM against ωB97M-V": {"on_each_member's_sign": {"agree": 4, "disagree": 0}, "on_each_pair's_order": {"agree": 5, "disagree": 0, "too_close_to_tell": 1}, "mean_difference": 4.95, "mean_absolute_difference_as_percent_of_the_mean_size": 23.5, "mean_absolute_difference_in_changes_between_members_as_percent_of_their_mean_size": 26.0}}}]}